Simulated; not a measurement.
{"formula": "Zr2CoCu", "space_group": "P2_1/m", "property": "magnetic moments under pressure", "method": {"name": "r²SCAN, from cells of slightly less and more volume with the shape and atoms relaxed, at 0 K", "program": "dft", "known_error": "In our tests of r²SCAN on three strongly magnetic metals, the net moment's fall with pressure was within 12% of the measured one in two of them, but three times too small in YFe₂, and in 29 crystals whose d ln m/d ln V was 1 or more, another meta-GGA found no magnetic order in half, and typically differed by a factor of two in the rest."}, "notes": ["The remaining notes are on the crystal's structure and ground state.", "r²SCAN puts the magnetic metals Cr, Fe and Co too low in energy beside many of their compounds, so one that has been made can seem unstable, most of all where that element is among its competing phases."], "caution": "The crystal's structure or ground state is in some doubt; see the notes after the results.", "values": {"log_moment_slope_with_log_volume": 8.15, "hydrostatic_bulk_modulus_GPa": 123}, "structure": {"cell": {"a": 5.419, "b": 4.131, "c": 6.563, "beta": 113.13}, "sites": [["Zr", "2e", 0.2125, 0.25, 0.4254], ["Zr", "2e", 0.2329, 0.25, 0.9137], ["Co", "2e", 0.6595, 0.25, 0.294], ["Cu", "2e", 0.6708, 0.25, 0.8001]], "relaxed_in": "r²SCAN", "starting_structure": "a calculated one from the Open Quantum Materials Database"}, "ground_state": {"method": "r²SCAN", "program": "dft", "energy_above_hull_meV_per_atom": 37, "magnetic_order": "antiferromagnetic"}, "notes_on_the_results": {"notes": ["With 2% less and more volume (steps of 0.02 in ln V), and the shape and atoms relaxed, in the same magnetic order, the pressure changes by +2.57 and −2.37 GPa, which is a bulk modulus of 123 GPa. Each 1% of volume changes a by 0.28%, b by 0.36% and c by 0.39%, and the angles too.", "The integral of the spin density's size, which is 0.31 μB per atom, changes by −17.72% when squeezed and by +14.90% when stretched, so d ln m/d ln V is 8.15.", "The remaining notes are on the crystal's structure and ground state.", "Only some starts reach its moments, and DFT often gives such a metal moments that the real one lacks, so this one's may not be real."]}, "run_times": {"this_property": ["r²SCAN relaxation in a fixed cell, 9 runs (16 atoms, 336 k-points, spin-polarised): from 45 s (1 step) to 1.9 min (4 steps) on 16 vCPUs (AMD EPYC), summing to 11 min."]}}